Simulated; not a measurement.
{"formula": "SrY2Ir2", "space_group": "I4/mmm", "property": "orbital make-up of the electronic states", "method": {"name": "r²SCAN, with Löwdin's projections of the states", "program": "our DFT code", "known_error": "In our tests on 61 crystals, our DFT code and VASP agreed within 0.05 eV on a centre and 1 point on a share nine times in ten, but another choice of orbitals often changes a share by 10 to 60% of itself, and typically moves a centre by 0.1 eV, or by 0.3 for an early metal's d and 0.7 for a metal's p."}, "notes": ["Our DFT code projects the states on free atoms' orbitals, made orthogonal by Löwdin's method, and our own script averages over energy, so counts and shares are approximate.", "A shell's centre is the mean energy of the middle 80% of its filled states, over all its element's atoms, and its marks are the means around their 10% and 90% points. Its count includes its share of the bonds, so a formally empty shell has one too.", "Energies are from the Fermi level, and states are counted down to −12 eV, or −17 for Y 4d. A shell may have gaps between its marks, so its centre is a mean and needn't be a level. Weight in a distant band can pull a mark far out, and the centre too.", "Densities of states are of both spins, and are converged to about 5%, except beside narrow peaks and in dips. Those at the Fermi level are averaged over about 0.1 eV, so beside a steep edge they take in its tail.", "The rest of the states lies in shells that aren't named, such as most elements' outer s, or in no orbital, as between the atoms. Most metals' empty p shells aren't projected on, so their neighbours' counts and shares take in part of that weight.", "The empty d shell of Sr is projected on for the shares, and not for the counts.", "The d shells of Sr and Y are wide enough to take in part of the neighbours' states, so their weight in the filled states and at the Fermi level can be too high.", "These states are calculated without spin–orbit coupling, which would split Ir 5d."], "values": {"filled_shells": {"Y 4d": {"electrons_per_atom": 2.1, "centre_eV": -1.86, "lower_mark_eV": -3.3, "upper_mark_eV": -0.5}, "Ir 5d": {"electrons_per_atom": 8.3, "centre_eV": -2.16, "lower_mark_eV": -3.2, "upper_mark_eV": -1.0}}, "states_at_the_fermi_level_per_eV_per_atom": 0.33, "mean_states_per_eV_per_atom_in_ranges_from_the_fermi_level": {"−1.5 to 0 eV": 0.85, "−0.3 to 0 eV": 0.39, "0 to 0.3 eV": 0.38, "0 to 1.5 eV": 0.6}, "shares_at_the_fermi_level_percent": {"Y 4d": 47, "Ir 5d": 17, "Sr 4d": 8, "the rest": 28}, "states_at_the_fermi_level_per_eV_per_atom_of_its_element": {"Sr 4d": 0.13, "Y 4d": 0.39, "Ir 5d": 0.14}}, "structure": {"cell": {"a": 4.666, "c": 11.816}, "sites": [["Sr", "2a", 0, 0, 0], ["Y", "4d", 0, 0.5, 0.25], ["Ir", "4e", 0, 0, 0.392]], "relaxed_in": "r²SCAN", "starting_structure": "a calculated one from the Alexandria database"}, "ground_state": {"method": "r²SCAN", "program": "our DFT code", "energy_above_hull_meV_per_atom": 83, "magnetic_order": "none"}, "notes_on_the_results": {"notes": ["Within 1.5 eV of the Fermi level the density of states, per eV and atom and averaged over about 0.1 eV, is highest (1.92) at the lower end of that range. Within 1.5 eV of the Fermi level it is lowest (0.32) at −0.05 eV."]}, "run_times": {"this_property": ["Our DFT code, r²SCAN single point with density of states, 2 runs (5 atoms, 8×8×8 k-mesh, 15×15×15 k-mesh for the density of states): 38 to 51 s each on 4 vCPUs (Intel Xeon).", "Of these, the runs added for the analysis of the shells (methods run: r²SCAN) used 3.4 vCPU-minutes.", "Of these, the runs added for the analysis of the Fermi level (methods run: r²SCAN) used 2.5 vCPU-minutes.", "A calculation may also rest on runs that weren't added for it."]}}